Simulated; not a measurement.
{"formula": "BaMnO3", "space_group": "P6_3/mmc", "property": "a magnetic insulator's quasiparticle gap, and each spin's band edges", "method": {"name": "spin-polarised G₀W₀, starting from the crystal as relaxed in r²SCAN+U (U = 1.7 eV on Mn)", "program": "VASP 6.6.1; our DFT code", "settings": {"start": "HSE06"}, "as_run": ["G₀W₀ from HSE06, by VASP, on its structure and magnetic order from r²SCAN+U, with the screening's full dependence on frequency and without spin–orbit coupling or phonons. The d orbitals of Mn are filled as in the ground state, but neither HSE06 nor G₀W₀ has a U.", "The shifts are those of like states in PBEsol+U, at the edges' k-points and others near them in energy. They are found in a fixed potential, so any reordering of the d orbitals is left out."], "by_quantity": ["band gap, least direct gap: G₀W₀ from HSE06", "band gap: G₀W₀ from HSE06 with spin–orbit coupling"], "spin_orbit_shift_from": {"band gap": "PBEsol+U"}, "in_general": "One step of many-body perturbation theory corrects each spin's band edges, in the ground state's magnetic order. Multiplets and phonons are left out, as is spin–orbit coupling unless named. Against 15 magnets' measured, mostly optical gaps, G₀W₀ from r²SCAN missed by 0.35 eV on average. From HSE06 it was near for Mn²⁺, and otherwise 0.8–1.8 eV too wide. In one more, nearly gapless in r²SCAN, both were far too narrow. VASP calculates every self-energy. Our own scripts extrapolate its results in mesh and basis, carry the basis's effect from state to state by a fit, interpolate between k-points, and add spin–orbit shifts from r²SCAN+U, or else PBEsol+U.", "caveats": ["In tests on several magnets, a second GW code with other pseudopotentials gave gaps up to 0.6 eV wider or narrower, which the stated numerical error doesn't cover."]}, "notes": ["G₀W₀ from HSE06, by VASP, on its structure and magnetic order from r²SCAN+U, with the screening's full dependence on frequency and without spin–orbit coupling or phonons. The d orbitals of Mn are filled as in the ground state, but neither HSE06 nor G₀W₀ has a U."], "caution": "Some of these results are doubtful; see the notes after them.", "values": {"band_gap_by_G₀W₀_from_HSE06_in_eV": 4.63, "least_direct_gap_within_one_spin_by_G₀W₀_from_HSE06_in_eV": 4.63, "splitting_of_the_conduction_edge_between_the_spins_by_G₀W₀_from_HSE06_in_eV": 0, "splitting_of_the_valence_edge_between_the_spins_by_G₀W₀_from_HSE06_in_eV": 0, "edges_in_opposite_spins_by_G₀W₀_from_HSE06": false, "band_gap_of_the_HSE06_run_from_which_G₀W₀_starts_in_eV": 3.9, "margin_from_the_conduction_edge_up_to_the_lowest_empty_d_level_by_G₀W₀_from_HSE06_in_eV": 0, "band_gap_by_G₀W₀_from_HSE06_with_spin–orbit_coupling_in_eV": 4.62, "splitting_of_the_conduction_edge_between_the_spins_by_G₀W₀_from_HSE06_with_spin–orbit_coupling_in_eV": 0, "margin_from_the_conduction_edge_up_to_the_lowest_empty_d_level_by_G₀W₀_from_HSE06_with_spin–orbit_coupling_in_eV": 0}, "structure": {"cell": {"a": 5.715, "c": 4.842}, "sites": [["Ba", "2c", "1/3", "2/3", 0.25], ["Mn", "2a", 0, 0, 0], ["O", "6h", 0.8517, 0.7034, 0.25]], "relaxed_in": "r²SCAN+U (U = 1.7 eV on Mn)", "starting_structure": "a calculated one from the Materials Project"}, "notes_on_the_results": {"notes": ["Band gap by G₀W₀: 4.63 eV, direct. That is in the zone of the magnetic cell, which is twice as large as the crystal's primitive cell and folds its bands. Other k-points, in another valley or along a flat band, lie so near an edge in energy that whether the gap is direct is too close to tell.", "By their charge within the atoms' spheres, the states at the top are 79% O p, and those at the bottom 60% Mn d and 16% O p. In these runs HSE06's own gap is 3.90 eV. The electrons' permittivity ε∞, in the RPA on HSE06's orbitals, is 3.7 on the finest mesh. The quasiparticles' weights Z are 0.75 at the top and 0.76 at the bottom.", "Convergence: meshes of 8 and 12 k-points, with the screening and the empty bands cut off at 100 eV, put the two edge states 4.57 eV apart. Extrapolating the mesh changes that by −0.02 eV, and extrapolating the basis by +0.08 eV. These steps are numerical, and only their sum is G₀W₀'s gap. The basis's effect was found by G₀W₀ from r²SCAN+U on a coarse mesh, in the chemical cell with parallel spins, with cutoffs of up to 390 eV, and carried to these states by a fit on their orbitals. The gap's numerical error is about ±0.18 eV, mostly from the basis.", "With spin–orbit coupling and the spins along c, the gap is 4.62 eV. The shifts are those of like states in PBEsol+U, at the edges' k-points and others near them in energy. They are found in a fixed potential, so any reordering of the d orbitals is left out. Self-consistent r²SCAN+U was tried first, but didn't finish, or didn't reach this state or find its like levels."], "on_the_method": {"caveats": ["Its least direct gap is in the zone of its magnetic cell, which is larger than the crystal's primitive cell and folds its bands, so an indirect gap can appear direct.", "The gap's numerical error is about ±0.18 eV, mostly from the basis."], "uncertainty_of_the_calculation": {"band gap": "0.18 eV"}}}, "run_times": {"this_calculation": ["Our DFT code, r²SCAN+U single point with band energies (20 atoms, 144 k-points, bands at 4 k-points, spin-polarised): 13 s on 16 vCPUs (AMD EPYC)."]}}